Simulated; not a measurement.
{"material": "amorphous Nb₅₀Ti₅₀ oxide", "nominal_atomic_percent": {"Nb": 15.38, "O": 69.23, "Ti": 15.38}, "how_its_cells_were_made": "The learned potential PET-MAD-S 1.6 cooled 6 melts of about 104 atoms (starting temperature 3200 to 3800 K) at 69 to 83 K/ps, with its pressure corrected to DFT's, to 45% of their starting temperature, and then to 300 K in a few ps. VASP, in r²SCAN+rVV10 without spin, then relaxed each glass's atoms and volume at 0 K. Springs kept the hot anions from pairing. So fast a quench leaves more disorder than a real glass has, and the composition may really crystallise or unmix.", "cell": "Number 1 of 6. One cell's values scatter about the glass's.", "atoms_in_the_cell": {"Nb": 16, "O": 72, "Ti": 16}, "structure": {"method": "A learned potential's quench, last relaxed in r²SCAN+rVV10 by our DFT code.", "cubic_cell_side_angstrom": 11.007, "positions_angstrom": {"Nb": [[10.99, 3.81, 7.77], [5.5, 4.47, 5.09], [9.25, 8.01, 1.03], [9.06, 3.78, 5.38], [9.97, 9.4, 8.3], [3.98, 7.33, 5.7], [6.39, 9.78, 2.07], [8.93, 6.84, 6.55], [5.09, 2.04, 2.16], [5.31, 0.59, 7.03], [0.65, 6.01, 4.78], [1.01, 8.53, 10.58], [7.42, 1.15, 9.04], [0.29, 9.27, 3.26], [1.2, 2.32, 10.89], [7.21, 9.41, 5.62]], "O": [[9.4, 8.21, 2.93], [10.69, 10.8, 7.26], [3.63, 1.16, 2.85], [8.98, 6.08, 1.78], [1.03, 5.27, 8.4], [9.36, 4.97, 7.29], [9.75, 2.42, 6.54], [9.95, 9.23, 10.31], [5.39, 3.3, 3.43], [11.0, 0.82, 10.73], [5.08, 7.78, 9.7], [5.54, 8.32, 5.41], [6.56, 5.46, 9.57], [6.73, 7.7, 2.33], [7.86, 7.61, 5.07], [0.33, 5.18, 2.89], [10.79, 7.16, 6.02], [5.14, 5.68, 6.51], [7.29, 6.78, 7.67], [4.57, 2.64, 0.48], [4.05, 5.38, 9.43], [1.44, 2.85, 7.13], [5.22, 3.16, 9.18], [8.58, 10.7, 8.86], [9.64, 0.6, 2.1], [3.84, 7.49, 7.51], [8.31, 0.15, 5.73], [9.17, 5.69, 4.72], [3.64, 1.28, 7.77], [8.91, 3.0, 3.72], [2.59, 1.15, 10.73], [2.97, 8.86, 5.1], [2.35, 3.1, 4.44], [6.23, 9.97, 7.26], [10.97, 9.39, 1.32], [4.57, 3.06, 5.97], [7.22, 4.04, 5.74], [7.22, 9.89, 3.85], [4.94, 0.17, 5.27], [9.64, 7.36, 8.44], [8.17, 9.71, 1.06], [7.09, 3.64, 0.46], [0.04, 1.56, 4.21], [1.21, 4.51, 0.25], [2.54, 3.27, 9.61], [9.3, 5.05, 10.26], [5.63, 0.64, 9.34], [4.72, 9.69, 3.05], [10.86, 2.95, 9.41], [2.3, 6.08, 5.47], [5.04, 5.19, 1.17], [10.9, 7.02, 0.46], [10.48, 10.02, 4.71], [8.13, 2.9, 8.97], [8.81, 8.89, 6.79], [1.08, 2.18, 1.9], [2.45, 0.76, 5.26], [6.74, 5.47, 3.55], [2.48, 9.5, 0.09], [8.29, 1.31, 10.88], [4.43, 5.97, 4.1], [6.41, 0.73, 2.04], [9.97, 3.37, 1.13], [5.33, 9.64, 0.52], [0.05, 4.36, 5.56], [0.82, 8.94, 8.77], [1.78, 10.46, 3.21], [4.03, 7.53, 1.63], [2.24, 7.07, 10.38], [0.99, 7.64, 3.58], [8.0, 7.44, 10.7], [6.81, 1.63, 7.22]], "Ti": [[1.85, 1.61, 3.58], [2.83, 2.35, 6.07], [3.96, 1.96, 9.57], [5.24, 6.51, 8.47], [2.22, 5.23, 9.78], [8.09, 6.63, 3.38], [8.28, 6.3, 9.37], [10.19, 2.16, 2.62], [9.51, 10.98, 0.32], [10.02, 0.53, 5.72], [5.56, 4.31, 10.62], [4.04, 8.42, 0.08], [5.25, 6.4, 2.44], [3.51, 10.32, 4.21], [10.69, 5.21, 1.26], [8.65, 3.35, 10.68]]}}, "density": {"method": "The volume that VASP's r²SCAN+rVV10 gave after the learned potential's quench.", "known_error": "It was 4% from the measured density (root mean square) in 45 oxide glasses and dense films.", "g_per_cm3": 4.24}, "thermal_conductivity": {"method": "Calculated by the harmonic theory of Allen and Feldman, in r²SCAN+rVV10 without spin, by our plane-wave PAW DFT code. That relaxed the cell's atoms again at its volume, to 0.003 eV/Å, and found its force constants by perturbation theory, at 500 eV and Γ. They were interpolated to 4×4×4 wavevectors, with the long-ranged forces of the Born charges. A mode's diffusivity sums its couplings to the others by the heat flux, and we gave that sum's delta function a Gaussian's standard deviation of 1.1 meV, which is four spacings of the lower half of the modes. The modes have Bose–Einstein statistics, and the structure is frozen at every temperature. Anharmonicity, the long free paths of sound waves, any electrons' heat and a film's interfaces are left out.", "known_error": "It usually reads low, and it failed its check on films. For about 55 bulk oxide glasses at room temperature, it gave a median 0.8 of the measured value, and 0.65 to 1.1 for eight in ten. About a quarter of those were measured as diffusivities, which we multiplied by our own heat capacities. For 19 oxide and nitride films the median was 0.8 too, but that range was 0.5 to 1.6, and it predicted the changes between one laboratory's films no better than assuming none. In–Zn and In–Ga–Zn oxides read 0.45 to 0.75, and no oxide of Hf or Zr could be checked. Other temperatures are nearly unchecked, and the cold values can be much lower still, as Si₃N₄'s was at 100 K.", "cautions": ["Some of these results are doubtful; see the notes after them."], "at_300_k_w_per_m_k": 0.911, "along_x_y_and_z_at_300_k_w_per_m_k": [0.896, 0.899, 0.937], "by_temperature_w_per_m_k": {"100 K": 0.441, "150 K": 0.621, "200 K": 0.75, "250 K": 0.843, "300 K": 0.911, "400 K": 0.997, "500 K": 1.05, "600 K": 1.08}, "notes_on_the_results": {"cautions": ["In this cell, some interpolated modes away from Γ are imaginary, and are left out."]}}, "dielectric_response": {"method": "Perturbation theory in r²SCAN+rVV10 by our DFT code, on a shifted 2×2×2 mesh, with the ions' part from the harmonic modes at Γ. One soft mode can dominate that part in a cell.", "known_error": "These weren't themselves checked against measurements. In 356 oxide cells both constants were a median 2% above those of a method in VASP, whose static constant erred by about 25% against measured oxides. That one was 1.6 to 1.8 times too high for five of nine films with much La or Zr, and only 0.4 to 0.6 of the four highest measured constants, those of Nb₂O₅, SrTa₂O₆, LaLuO₃ and a bismuth borate.", "electronic_dielectric_constant": 5.07, "static_dielectric_constant": 29.5, "mean_born_charges_e": {"Nb": 6.4, "O": -2.6, "Ti": 5.32}}, "run_times": ["r²SCAN+rVV10 relaxation, perturbation theory with a field and Allen–Feldman sums in our DFT code (104 atoms): 582 s on 16 vCPUs (AMD EPYC)."]}